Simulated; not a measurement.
{"subject": "Diffusion of S along the Σ9 (221)[1-10] symmetric tilt boundary of Mo (bcc)", "series": ["Solutes and the host's own atoms diffusing along the Σ9 (221)[1-10] symmetric tilt boundary of Mo (bcc), in which the moving element changes", "Diffusion of S along grain boundaries of Mo (bcc), in which the boundary changes", "Diffusion of S along the Σ9 (221)[1-10] symmetric tilt boundary of metals, in which the host changes"], "method": "Plane-wave PAW r²SCAN, at a cutoff of 450 eV, with no spin–orbit coupling, zero-point energy, tunnelling or entropy. The periodic cell has 144 sites and one defect, 9.5 Å from its images. Its size is fixed, as are the atoms at its second boundary, 12.9 Å away. The perfect crystal's cell has 128 sites, and meshes that are about as dense. A learned potential proposed the defect's forms and the hops between them, some of several atoms at once, within about 4.5 Å of the boundary. An optimiser of ours then relaxed on r²SCAN's forces the forms that might be lowest, and the forms and saddles of the lowest routes, aiming at 0.03 eV/Å, on 4 k-points and with a Gaussian smearing of 0.25 eV. Those runs had no spin. It passed by those of the host's hops that the potential, corrected by the case's DFT results, put about 0.3 eV or more under their route's top. For some lesser hop it found only a path that stays under the route's top, and no saddle. Hops in which atoms pass from site to site in a ring round the cell were left out. Each relaxed hop was traced from end to end, in steps that move no atom by more than about 1 Å, so a short one may have no points but its ends and its top. No frequencies were calculated. Each energy is a single point on 26 k-points, with a search for lower electronic states, extrapolated from a smearing of 0.15 eV. There the program solves a few k-points and interpolates to the rest, and the search's trials take a coarser mesh. The other methods are such single points on r²SCAN's deciding structures, on 26 k-points, scaled to their own volume of Mo: PBEsol (300 eV, lengths × 0.9932) and RPBE (300 eV, lengths × 1.008). Lengths, charges and moments are r²SCAN's. A route is a chain of hops that carries S on without end, at least partly along the named direction, and its migration barrier is its highest point over that defect's lowest form. A guest and its vacancy or extra atom travel together, within about half the cell's width, so routes on which they part are left out. Each activation energy counts from the lowest state in its own cell, so where the boundary binds the mover it can have a higher one than the crystal and still carry more. An activation energy adds the cost of forming that defect from the lowest state of S in the same cell, with the host's atoms taken from or given to the perfect crystal.", "known_errors": "In random cases without a gap, a second search, twice as hard and on another potential, changed the easiest direction's value by 0.03 eV on average (2% of the mean value), and by over 0.1 eV in 4 of 32, and the other direction's by 0.02 eV on average (1% of the mean value), and by over 0.1 eV in 3 of 32. In tests, mostly of metals' grain boundaries, a new search in a cell of about twice the area changed the easiest direction's value by 0.15 eV on average (8% of the mean value), and by over 0.1 eV in 7 of 12, and the other direction's by 0.13 eV on average (6% of the mean value), and by over 0.1 eV in 3 of 11. One ordered boundary or interface at 0 K isn't a real one, which is more disordered and has many routes.", "lab_check": "This sort missed its lab check, of activation energies in metals. Differences between guests in one metal were off by 0.41 eV, or 148% of their measured size. Differences between metals' self-diffusion were off by 0.50 eV, or 54% of their measured size. Most guests' measurements are of the triple product, which includes segregation, and were compared with the route's top over the guest in the perfect crystal. The median of three of our higher-energy boundaries stood for a polycrystal. Each was taken in its easiest direction, though a real polycrystal needs the harder ones too.", "clean_boundary": {"method": "r²SCAN", "crystal": "bcc", "sigma": 9, "disorientation_deg": 38.94, "energy_J_m2": 2.258, "excess_volume_A": 0.25, "work_of_separation_J_m2": 4.32, "roomiest_hole_radius_A": 2.11, "roomiest_hole_radius_in_the_bulk_A": 1.76, "repeat_in_coincidence_cells": 1, "found_by": "A search of 2,427 trials on interatomic potentials, ranked by the learned PET-MAD, varied the grains' slide, the boundary's number of atoms and its repeat, at the crystal's composition. r²SCAN relaxed the lowest candidates, and this is the lowest of those that ended soundly, or the simplest that ties with it. Another form lies within 3% of its energy."}, "doubts": ["Some of these results are doubtful; see the notes after them."], "in_the_perfect_crystal": [{"defect": "S on a site", "searched": {"PET-MAD": {"starts": 5, "forms": 1}, "r²SCAN": {"forms": 1}}, "forms": [{"form": "A", "S": {"neighbours_A": {"Mo": [2.55, 2.57, 2.59, 2.61, 2.82, 2.85, 2.87, 2.9, 2.97, 3.16, 3.17]}, "next_atom_beyond_those_A": 3.2, "Voronoi_volume_A3": 15.5, "from_the_nearest_Mo_site_A": 0.23, "Bader_charge_e": -1.05}, "over_the_lowest_form_eV": {"r²SCAN": 0.0}}], "lowest_form_over_the_lowest_state_of_S_here_eV": {"r²SCAN": 0.0, "PBEsol": 0.0, "RPBE": 0.0}}, {"defect": "S in place of Mo, with one Mo vacancy", "not_calculated": "The learned potential put this defect's forms, and any routes that it found, over 1 eV above another's."}, {"defect": "S as an interstitial, or on a site beside an interstitial Mo atom", "searched": {"PET-MAD": {"starts": 35, "forms": 1, "paths": 18}, "r²SCAN": {"forms": 1, "paths": 1}}, "forms": [{"form": "A", "S": {"neighbours_A": {"Mo": [2.14, 2.14, 2.3, 2.3, 2.3, 2.3]}, "next_atom_beyond_those_A": 3.56, "Voronoi_volume_A3": 11.3, "from_the_nearest_Mo_site_A": 1.57, "Bader_charge_e": -1.26}, "over_the_lowest_form_eV": {"r²SCAN": 0.0}}], "lowest_form_over_the_lowest_state_of_S_here_eV": {"r²SCAN": 2.59, "PBEsol": 2.84, "RPBE": 2.5}, "main_hops": [{"hop": 1, "between_forms": ["A", "A"], "atoms_that_move_A": [["S", 1.58]], "S_at_the_top": {"neighbours_A": {"Mo": [2.15, 2.15, 2.18, 2.23]}, "next_atom_beyond_those_A": 2.58, "Voronoi_volume_A3": 12.0, "Bader_charge_e": -1.17}, "top_over_its_two_ends_eV": {"r²SCAN": [0.31, 0.31]}, "top_over_the_lowest_form_eV": {"r²SCAN": 0.31}}], "lowest_route_in_any_direction": {"hops_in_a_repeat": 2, "repeat_A": 3.15, "highest_hop": 1, "migration_barrier_eV": {"r²SCAN": 0.31, "PBEsol": 0.27, "RPBE": 0.25}}}], "structures": {"of": "S as an interstitial, or on a site beside an interstitial Mo atom, at the boundary, relaxed in r²SCAN", "cell_A": [[6.6838, 6.6838, 0.0], [-6.6838, 6.6838, 0.0], [0.0, 0.0, 25.7116]], "boundary_at_z_A": 12.86, "symbols": "Mo Mo Mo Mo Mo Mo Mo Mo Mo Mo Mo Mo Mo Mo Mo Mo Mo Mo Mo Mo Mo Mo Mo Mo Mo Mo Mo Mo Mo Mo Mo Mo Mo Mo Mo Mo Mo Mo Mo Mo Mo Mo Mo Mo Mo Mo Mo Mo Mo Mo Mo Mo Mo Mo Mo Mo Mo Mo Mo Mo Mo Mo Mo Mo Mo Mo Mo Mo Mo Mo Mo Mo Mo Mo Mo Mo Mo Mo Mo Mo Mo Mo Mo Mo Mo Mo Mo Mo Mo Mo Mo Mo Mo Mo Mo Mo Mo Mo Mo Mo Mo Mo Mo Mo Mo Mo Mo Mo Mo Mo Mo Mo Mo Mo Mo Mo Mo Mo Mo Mo Mo Mo Mo Mo Mo Mo Mo Mo Mo Mo Mo Mo Mo Mo Mo Mo Mo Mo Mo Mo Mo Mo Mo Mo S", "lowest_form_A": [[-0.0, 12.56, 0.52], [2.23, 11.04, 0.55], [-0.0, 9.53, 0.97], [2.23, 8.12, 1.78], [-0.0, 11.94, 23.91], [-0.0, 6.87, 24.62], [2.23, 8.35, 24.92], [2.23, 5.87, 0.52], [4.46, 4.36, 0.55], [2.23, 2.85, 0.97], [4.46, 1.44, 1.78], [2.23, 5.26, 23.91], [2.23, 0.19, 24.62], [4.46, 1.66, 24.92], [4.46, 12.56, 0.52], [6.68, 11.04, 0.55], [4.46, 9.53, 0.97], [6.68, 8.12, 1.78], [4.46, 11.94, 23.91], [4.46, 6.87, 24.62], [6.68, 8.35, 24.92], [2.23, 13.29, 2.27], [0.0, 11.72, 2.83], [2.23, 10.27, 3.24], [-0.0, 8.78, 3.79], [2.23, 7.31, 4.35], [2.23, 12.49, 4.85], [-0.01, 10.99, 5.36], [2.23, 9.51, 5.88], [-0.0, 8.02, 6.42], [0.0, 13.22, 6.95], [2.23, 11.74, 7.44], [-0.0, 10.24, 7.98], [2.23, 8.74, 8.44], [-0.0, 7.24, 9.05], [0.0, 12.46, 9.57], [2.24, 11.0, 10.0], [-0.06, 9.44, 10.55], [2.25, 7.94, 10.92], [2.24, 13.25, 11.73], [0.08, 11.67, 12.08], [2.23, 7.63, 13.38], [2.25, 10.62, 14.22], [-0.04, 11.99, 14.7], [0.02, 6.81, 15.15], [2.23, 8.35, 15.75], [-0.02, 9.8, 16.17], [2.23, 11.31, 16.77], [-0.01, 12.76, 17.26], [0.0, 7.57, 17.76], [2.23, 9.06, 18.29], [-0.02, 10.54, 18.82], [2.23, 12.02, 19.33], [2.23, 6.83, 19.86], [-0.0, 8.31, 20.38], [2.23, 9.8, 20.89], [-0.0, 11.27, 21.41], [2.23, 12.77, 21.95], [2.23, 7.56, 22.46], [-0.0, 9.04, 23.02], [2.23, 10.52, 23.51], [4.46, 6.6, 2.26], [2.23, 5.03, 2.83], [4.45, 3.59, 3.24], [2.23, 2.1, 3.79], [4.46, 0.63, 4.35], [4.46, 5.8, 4.86], [2.23, 4.32, 5.37], [4.45, 2.82, 5.9], [2.23, 1.34, 6.42], [2.23, 6.52, 6.94], [4.46, 5.04, 7.48], [2.23, 3.55, 8.0], [4.45, 2.07, 8.51], [2.23, 0.57, 9.04], [2.23, 5.74, 9.55], [4.47, 4.3, 10.16], [2.23, 2.82, 10.61], [4.45, 1.39, 11.04], [4.48, 6.42, 11.81], [2.23, 5.0, 12.08], [4.43, 0.82, 13.39], [2.23, 2.35, 13.44], [4.44, 3.89, 13.86], [2.23, 5.33, 14.63], [2.23, 0.13, 15.18], [4.46, 1.67, 15.71], [2.23, 3.12, 16.12], [4.44, 4.6, 16.69], [2.23, 6.06, 17.25], [2.23, 0.9, 17.76], [4.45, 2.38, 18.28], [2.23, 3.86, 18.8], [4.45, 5.34, 19.32], [4.45, 0.15, 19.86], [2.23, 1.62, 20.38], [4.45, 3.11, 20.89], [2.23, 4.59, 21.4], [4.46, 6.08, 21.95], [4.46, 0.88, 22.46], [2.23, 2.35, 23.03], [4.45, 3.84, 23.51], [6.68, 13.28, 2.27], [4.46, 11.72, 2.83], [6.69, 10.27, 3.24], [4.46, 8.78, 3.79], [6.68, 7.31, 4.35], [6.68, 12.49, 4.86], [4.46, 10.99, 5.36], [6.69, 9.51, 5.9], [4.46, 8.02, 6.42], [4.46, 13.22, 6.95], [6.68, 11.73, 7.48], [4.46, 10.24, 7.98], [6.69, 8.76, 8.51], [4.46, 7.24, 9.04], [4.46, 12.47, 9.57], [6.68, 10.98, 10.16], [4.5, 9.47, 10.58], [6.68, 8.07, 11.04], [6.65, 13.08, 11.82], [4.39, 11.64, 12.07], [6.71, 7.51, 13.39], [4.53, 9.04, 13.41], [6.7, 10.56, 13.86], [4.49, 11.98, 14.68], [4.44, 6.81, 15.15], [6.68, 8.36, 15.71], [4.48, 9.8, 16.17], [6.7, 11.28, 16.69], [4.46, 12.76, 17.26], [4.45, 7.57, 17.76], [6.69, 9.06, 18.27], [4.47, 10.54, 18.82], [6.68, 12.02, 19.32], [6.68, 6.83, 19.86], [4.46, 8.31, 20.38], [6.69, 9.8, 20.89], [4.46, 11.27, 21.41], [6.68, 12.77, 21.95], [6.68, 7.56, 22.46], [4.46, 9.04, 23.02], [6.68, 10.52, 23.51], [-0.09, 9.04, 13.45], [1.95, 9.97, 12.08]], "top_of_the_easiest_route_A": [[0.0, 12.56, 0.52], [2.23, 11.04, 0.55], [0.0, 9.53, 0.97], [2.23, 8.12, 1.78], [0.0, 11.94, 23.91], [0.0, 6.87, 24.62], [2.23, 8.35, 24.92], [2.23, 5.87, 0.52], [4.46, 4.36, 0.55], [2.23, 2.85, 0.97], [4.46, 1.44, 1.78], [2.23, 5.26, 23.91], [2.23, 0.19, 24.62], [4.46, 1.66, 24.92], [4.46, 12.56, 0.52], [6.68, 11.04, 0.55], [4.46, 9.53, 0.97], [6.68, 8.12, 1.78], [4.46, 11.94, 23.91], [4.46, 6.87, 24.62], [6.68, 8.35, 24.92], [2.22, 13.31, 2.26], [-0.02, 11.75, 2.83], [2.2, 10.31, 3.24], [-0.02, 8.83, 3.78], [2.2, 7.37, 4.35], [2.19, 12.55, 4.86], [-0.04, 11.07, 5.38], [2.18, 9.59, 5.89], [-0.05, 8.1, 6.4], [-0.05, 13.3, 6.96], [2.18, 11.82, 7.48], [-0.05, 10.34, 7.99], [2.14, 8.86, 8.48], [-0.07, 7.36, 9.02], [-0.06, 12.56, 9.6], [2.17, 11.11, 10.15], [-0.09, 9.52, 10.57], [2.13, 8.15, 11.05], [2.44, 12.55, 12.66], [-0.01, 11.48, 12.09], [2.28, 7.4, 13.39], [0.04, 8.96, 13.45], [2.32, 10.35, 14.02], [0.08, 11.86, 14.69], [0.07, 6.68, 15.14], [2.28, 8.23, 15.73], [0.05, 9.69, 16.16], [2.29, 11.17, 16.72], [0.05, 12.66, 17.24], [0.04, 7.47, 17.76], [2.27, 8.97, 18.28], [0.04, 10.46, 18.8], [2.27, 11.95, 19.33], [2.26, 6.76, 19.85], [0.03, 8.25, 20.38], [2.26, 9.75, 20.89], [0.02, 11.22, 21.41], [2.25, 12.73, 21.95], [2.24, 7.53, 22.46], [0.01, 9.01, 23.03], [2.24, 10.5, 23.51], [4.45, 6.63, 2.26], [2.21, 5.07, 2.83], [4.44, 3.62, 3.24], [2.21, 2.15, 3.79], [4.42, 0.68, 4.35], [4.43, 5.86, 4.86], [2.19, 4.38, 5.36], [4.42, 2.9, 5.9], [2.18, 1.42, 6.41], [2.19, 6.62, 6.95], [4.42, 5.14, 7.48], [2.19, 3.67, 7.95], [4.4, 2.18, 8.5], [2.14, 0.68, 9.03], [2.21, 5.94, 9.55], [4.44, 4.42, 10.13], [2.2, 3.12, 10.53], [4.36, 1.44, 11.01], [4.46, 6.55, 11.73], [2.19, 5.1, 12.09], [4.57, 0.76, 13.38], [2.32, 2.31, 13.44], [4.5, 3.78, 13.91], [2.3, 5.16, 14.7], [2.31, 0.01, 15.21], [4.52, 1.56, 15.72], [2.29, 3.0, 16.17], [4.51, 4.5, 16.7], [2.28, 5.98, 17.25], [2.27, 0.8, 17.77], [4.5, 2.29, 18.28], [2.27, 3.78, 18.8], [4.49, 5.27, 19.32], [4.49, 0.08, 19.86], [2.26, 1.56, 20.38], [4.49, 3.06, 20.89], [2.25, 4.54, 21.41], [4.47, 6.05, 21.95], [4.47, 0.84, 22.46], [2.24, 2.33, 23.02], [4.47, 3.82, 23.51], [6.68, 13.31, 2.27], [4.43, 11.75, 2.83], [6.66, 10.31, 3.23], [4.43, 8.83, 3.79], [6.66, 7.37, 4.35], [6.65, 12.55, 4.86], [4.42, 11.07, 5.36], [6.65, 9.58, 5.89], [4.41, 8.1, 6.42], [4.39, 13.3, 6.96], [6.64, 11.84, 7.46], [4.39, 10.35, 7.96], [6.61, 8.89, 8.47], [4.42, 7.37, 9.06], [4.39, 12.55, 9.59], [6.64, 11.16, 10.05], [4.23, 9.58, 10.52], [6.42, 8.56, 11.09], [6.69, 13.26, 11.71], [4.74, 11.43, 12.16], [6.78, 7.3, 13.26], [4.54, 8.93, 13.47], [6.76, 10.4, 13.99], [4.55, 11.86, 14.72], [4.55, 6.7, 15.12], [6.75, 8.23, 15.66], [4.53, 9.68, 16.17], [6.76, 11.17, 16.71], [4.51, 12.66, 17.26], [4.52, 7.47, 17.75], [6.73, 8.97, 18.28], [4.5, 10.46, 18.81], [6.73, 11.95, 19.32], [6.72, 6.76, 19.86], [4.49, 8.25, 20.38], [6.71, 9.74, 20.89], [4.48, 11.22, 21.41], [6.7, 12.73, 21.95], [6.7, 7.53, 22.46], [4.47, 9.01, 23.02], [6.7, 10.5, 23.51], [1.85, 0.96, 11.39]]}, "notes_on_the_results": {"doubts": ["For S in place of Mo, with one Mo vacancy, at the boundary: at its highest point along [1-10] the two sides have sheared by 0.4 Å, which one defect couldn't do to a wide boundary, so that barrier may depend on the cell's width.", "For S in place of Mo, with one Mo vacancy, at the boundary: at its highest point along [11-4] the two sides have sheared by 0.5 Å, which one defect couldn't do to a wide boundary, so that barrier may depend on the cell's width.", "For S as an interstitial, or on a site beside an interstitial Mo atom, at the boundary: at its highest point along [11-4] the two sides have sheared by 0.7 Å, which one defect couldn't do to a wide boundary, so that barrier may depend on the cell's width.", "The activation energy along [11-4] may be too high, as a route that might be lower wasn't finished."]}, "run_times": ["search for forms and paths on the learned potential PET-MAD, 38 runs (127 to 145 atoms): 2 to 2,782 s each on 8 vCPUs (AMD EPYC, AMD EPYC 9755, Intel Xeon).", "search for forms and paths on the learned potential PET-MAD, 2 runs (143 to 145 atoms): 7,134 to 7,432 s each on 16 vCPUs (AMD EPYC).", "force constants on the learned potential PET-MAD, from which DFT's optimiser starts, 31 runs (143 to 145 atoms): 30 to 229 s each on 8 vCPUs (AMD EPYC, AMD EPYC 9755, Intel Xeon).", "r²SCAN relaxations of forms, paths and saddles in the DFT code, 39 runs (143 to 145 atoms): 11 to 242 s each on one H100.", "r²SCAN single point, with a search for lower electronic states, in the DFT code, 22 runs (128 to 145 atoms): 33 to 58 s each on one H100.", "PBEsol stresses of the perfect crystal, for its lattice, in the DFT code (1 atoms): 5 s on 16 vCPUs (AMD EPYC).", "PBEsol single point, with a search for lower electronic states, in the DFT code, 12 runs (128 to 145 atoms): 20 to 33 s each on one H100.", "RPBE stresses of the perfect crystal, for its lattice, in the DFT code (1 atoms): 4 s on 16 vCPUs (AMD EPYC).", "RPBE single point, with a search for lower electronic states, in the DFT code, 12 runs (128 to 145 atoms): 16 to 27 s each on one H100.", "r²SCAN single point, with a search for lower electronic states, in the DFT code (144 atoms): 36 s on one H200.", "PBEsol single point, with a search for lower electronic states, in the DFT code (144 atoms): 20 s on one H200.", "RPBE single point, with a search for lower electronic states, in the DFT code (144 atoms): 20 s on one H200.", "r²SCAN relaxations of forms, paths and saddles in the DFT code, 3 runs (128 to 129 atoms): 614 to 1,434 s each on 8 vCPUs (AMD EPYC, AMD EPYC 9755).", "r²SCAN single point, with a search for lower electronic states, in the DFT code (128 atoms): 265 s on 16 vCPUs (AMD EPYC).", "PBEsol single point, with a search for lower electronic states, in the DFT code (128 atoms): 143 s on 16 vCPUs (AMD EPYC).", "RPBE single point, with a search for lower electronic states, in the DFT code (128 atoms): 108 s on 16 vCPUs (AMD EPYC)."]}